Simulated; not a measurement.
{"formula": "Y3InO6", "space_group": "R-3", "property": "phonon spectrum", "method": {"name": "harmonic phonons by finite displacements in r²SCAN", "program": "The DFT code for the forces and phonopy 4.13 for the interpolation, with our own scripts for the force constants and sums", "known_error": "In our tests of r²SCAN on insulators without moments, the highest optical frequency at Γ, without any longitudinal shift, was typically 1.3% from the measured one (91 crystals) and the entropy at 298 K 1.2% (62), with nine in ten within about 6 and 4%, but one soft polar mode was 30% too low."}, "notes": ["The force constants are from frozen waves at 4 distinct wavevectors, on a superlattice that is at least 13 Å across.", "The LO–TO splitting is from Born charges and ε∞ found by perturbation theory with r²SCAN.", "The optical frequencies at Γ are without the shift of the longitudinal modes.", "The sums over the modes are given whether or not the crystal survives to each temperature, and leave out anharmonicity and thermal expansion.", "An instability between the calculated wavevectors could be missed, as could a weak one to a uniform strain.", "The Debye temperature is that of a Debye spectrum with the same mean frequency, and can lie far from the usual one, which rests on the sound waves.", "The dispersion's lines are in the reciprocal axes of the conventional cell, and run from Γ up to the wave that doubles the primitive cell. A point with * is interpolated, which is least sure for the lowest branches, and can make a real mode imaginary. At ζ = 0 the longitudinal modes have their shift for that direction.", "Wavevectors q are in the reciprocal axes of the conventional cell.", "The remaining notes are on the crystal's structure and ground state.", "The gap in r²SCAN is typically 20 to 30% too narrow, by our tests."], "caution": "The crystal's structure or ground state is in some doubt; see the notes after the results.", "values": {"has_imaginary_modes": false, "highest_frequency_cm-1": 635, "optical_frequencies_at_gamma_cm-1": [98, 98, 108, 143, 143, 149, 166, 166, 169, 173, 180, 201, 201, 209, 209, 241, 243, 243, 254, 254, 266, 267, 267, 292, 292, 299, 317, 328, 328, 340, 340, 346, 353, 359, 359, 360, 360, 367, 373, 402, 402, 404, 410, 437, 437, 454, 472, 472, 492, 492, 561, 561, 562, 573, 573, 579, 614], "highest_longitudinal_frequency_at_gamma_cm-1": 628, "frequencies_at_zone_boundary_cm-1": {"q = (1/2, 0, 1/2)": [71, 74, 81, 91, 126, 131, 134, 141, 143, 152, 159, 160, 168, 170, 177, 187, 201, 217, 230, 235, 255, 256, 258, 263, 269, 273, 280, 303, 305, 311, 320, 322, 334, 340, 340, 351, 354, 363, 376, 377, 382, 388, 399, 404, 426, 427, 443, 451, 465, 474, 495, 496, 542, 543, 565, 572, 580, 582, 614, 625], "q = (0, 1/2, 1)": [94, 99, 104, 108, 111, 118, 127, 129, 132, 141, 160, 169, 171, 182, 199, 203, 207, 209, 210, 214, 239, 240, 257, 261, 274, 286, 287, 297, 304, 308, 317, 326, 327, 330, 332, 350, 357, 363, 366, 367, 382, 396, 400, 404, 417, 436, 438, 441, 476, 479, 502, 511, 528, 545, 555, 564, 576, 601, 611, 631], "q = (0, 0, 3/2)": [95, 95, 103, 103, 113, 114, 132, 132, 151, 151, 152, 155, 177, 177, 188, 188, 211, 229, 229, 234, 234, 248, 248, 249, 275, 275, 283, 298, 298, 310, 313, 313, 318, 318, 328, 349, 349, 352, 352, 356, 396, 409, 409, 410, 413, 415, 415, 478, 486, 486, 498, 498, 511, 565, 574, 574, 574, 574, 616, 635]}, "dispersion_cm-1": {"(ζ, 0, 0)": {"ζ = 0": [0, 0, 0, 98, 98, 108, 143, 143, 149, 166, 166, 169, 173, 180, 201, 201, 209, 210, 241, 243, 245, 254, 254, 266, 267, 267, 292, 299, 307, 317, 328, 328, 340, 346, 353, 355, 359, 359, 360, 367, 373, 390, 402, 404, 410, 437, 437, 454, 472, 472, 481, 492, 559, 561, 561, 562, 573, 579, 614, 622], "ζ = 3/4*": [89, 92, 95, 104, 117, 118, 130, 133, 146, 148, 154, 162, 177, 179, 185, 192, 198, 208, 224, 233, 239, 255, 262, 264, 266, 278, 282, 299, 302, 311, 313, 322, 326, 335, 337, 340, 348, 360, 368, 374, 385, 394, 403, 408, 417, 431, 432, 456, 468, 481, 496, 509, 534, 546, 559, 573, 580, 582, 615, 630], "ζ = 3/2": [94, 99, 104, 108, 111, 118, 127, 129, 132, 141, 160, 169, 171, 182, 199, 203, 207, 209, 210, 214, 239, 240, 257, 261, 274, 286, 287, 297, 304, 308, 317, 326, 327, 330, 332, 350, 357, 363, 366, 367, 382, 396, 400, 404, 417, 436, 438, 441, 476, 479, 502, 511, 528, 545, 555, 564, 576, 601, 611, 631]}, "(ζ, ζ, 0)": {"ζ = 0": [0, 0, 0, 98, 98, 108, 143, 143, 149, 166, 166, 169, 173, 180, 201, 201, 209, 210, 241, 243, 245, 254, 254, 266, 267, 267, 292, 299, 307, 317, 328, 328, 340, 346, 353, 355, 359, 359, 360, 367, 373, 390, 402, 404, 410, 437, 437, 454, 472, 472, 481, 492, 559, 561, 561, 562, 573, 579, 614, 622], "ζ = 1/3*": [73, 81, 101, 108, 111, 120, 129, 134, 144, 147, 157, 160, 166, 172, 180, 203, 212, 216, 224, 230, 241, 246, 258, 266, 267, 277, 286, 304, 306, 307, 318, 326, 330, 333, 338, 349, 356, 360, 366, 374, 379, 393, 396, 414, 417, 434, 437, 446, 476, 482, 487, 512, 530, 547, 553, 563, 581, 596, 612, 629], "ζ = 1/2": [94, 99, 104, 108, 111, 118, 127, 129, 132, 141, 160, 169, 171, 182, 199, 203, 207, 209, 210, 214, 239, 240, 257, 261, 274, 286, 287, 297, 304, 308, 317, 326, 327, 330, 332, 350, 357, 363, 366, 367, 382, 396, 400, 404, 417, 436, 438, 441, 476, 479, 502, 511, 528, 545, 555, 564, 576, 601, 611, 631]}, "(0, 0, ζ)": {"ζ = 0": [0, 0, 0, 98, 98, 108, 143, 143, 149, 166, 166, 169, 173, 180, 201, 201, 209, 209, 241, 243, 243, 254, 254, 266, 267, 267, 292, 292, 299, 326, 328, 328, 340, 340, 346, 359, 359, 360, 360, 367, 373, 393, 402, 402, 404, 437, 437, 443, 472, 472, 492, 492, 543, 561, 561, 573, 573, 579, 614, 628], "ζ = 3/4*": [68, 68, 106, 123, 123, 123, 130, 130, 146, 148, 150, 150, 172, 176, 176, 206, 206, 213, 226, 226, 242, 262, 262, 266, 267, 267, 284, 301, 301, 313, 313, 323, 332, 332, 338, 344, 344, 373, 373, 375, 387, 388, 404, 404, 409, 436, 436, 453, 465, 465, 502, 502, 542, 564, 566, 566, 573, 573, 617, 628], "ζ = 3/2": [95, 95, 103, 103, 113, 114, 132, 132, 151, 151, 152, 155, 177, 177, 188, 188, 211, 229, 229, 234, 234, 248, 248, 249, 275, 275, 283, 298, 298, 310, 313, 313, 318, 318, 328, 349, 349, 352, 352, 356, 396, 409, 409, 410, 413, 415, 415, 478, 486, 486, 498, 498, 511, 565, 574, 574, 574, 574, 616, 635]}}, "density_of_states": {"bin_width_cm-1": 40, "percent_of_modes": [0, 2, 7, 9, 8, 7, 9, 8, 11, 8, 7, 5, 4, 4, 6, 3]}, "mean_frequency_cm-1": 319, "mean_frequency_by_element_cm-1": {"Y": 199, "In": 179, "O": 403}, "debye_temperature_of_the_mean_frequency_K": 612, "widest_gap_cm-1": 10, "branch_groups": [{"branches": 58, "range_cm-1": [0, 601], "kinetic_energy_percent": {"O": 59, "Y": 31, "In": 10}}, {"branches": 2, "range_cm-1": [611, 635], "kinetic_energy_percent": {"O": 94}}], "zero_point_energy_meV_per_atom": 59.4, "vibrational_free_energy_meV_per_atom": {"50 K": 59, "100 K": 58, "200 K": 49, "298 K": 32, "600 K": -58, "1000 K": -233}, "vibrational_entropy_J_per_K_mol_atoms": {"50 K": 1.0, "100 K": 4.5, "200 K": 12.9, "298 K": 20.2, "600 K": 35.7, "1000 K": 48.0}, "isochoric_heat_capacity_J_per_K_mol_atoms": {"50 K": 2.6, "100 K": 8.1, "200 K": 16.3, "298 K": 20.1, "600 K": 23.5, "1000 K": 24.4}, "isochoric_specific_heat_at_298_K_J_per_g_K": 0.421, "mean_on_site_force_constant_N_per_m": {"Y": 250, "In": 273, "O": 167}, "rms_displacement_along_one_axis_at_298_K_Å": {"Y": 0.064, "In": 0.064, "O": 0.077}, "rms_displacement_along_one_axis_at_0_K_Å": {"Y": 0.034, "In": 0.032, "O": 0.055}, "rms_displacement_by_axis_at_298_K_Å": {"Y": {"c": 0.067, "perpendicular to c": 0.062}, "In": {"c": 0.067, "perpendicular to c": 0.062}, "O": {"c": 0.082, "perpendicular to c": 0.075}}}, "structure": {"cell": {"a": 9.52, "c": 11.063}, "sites": [["Y", "18f", 0.0407, 0.2665, 0.2065], ["In", "3a", 0, 0, 0], ["In", "3b", 0, 0, 0.5], ["O", "18f", 0.0267, 0.2136, 0.4028], ["O", "18f", 0.028, 0.1872, 0.8752]], "relaxed_in": "r²SCAN", "starting_structure": "a calculated one from the Alexandria database"}, "ground_state": {"method": "r²SCAN", "program": "dft", "energy_above_hull_meV_per_atom": 9, "magnetic_order": "none"}, "notes_on_the_results": {"notes": ["The zone's boundary is listed only where a wave doubles the cell. The softest mode there has 55% of its kinetic energy on Y, 29% on In and 15% on O. In moves furthest.", "The remaining notes are on the crystal's structure and ground state.", "Learned potentials relaxed some other structures of this formula and put them higher, and DFT didn't calculate them, so one may still be lower."]}, "run_times": {"this_property": ["r²SCAN single point, 78 runs: from 7 s (20 atoms, 32 k-points) to 2.3 min (40 atoms, 16 k-points) on 4 vCPUs, summing to 54 min.", "r²SCAN single point, 18 runs (40 atoms, 16 k-points): 8 to 58 s each on 16 vCPUs, summing to 4.9 min.", "r²SCAN DFPT permittivity and Born charges with their ground state (20 atoms, 32 k-points, further k-points of its own for the field's response): 38 s on 4 vCPUs (Intel Xeon 6975P-C).", "phonopy, phonon spectrum and thermal properties from given force constants (20 atoms): 4 s on 4 vCPUs (AMD EPYC).", "phonopy, phonon density of states from given force constants (20 atoms): 3 s on 4 vCPUs (AMD EPYC).", "phonopy, phonon dispersion from given force constants (20 atoms): 2 s on 4 vCPUs (AMD EPYC).", "Together these used 5.0 vCPU-hours."]}}